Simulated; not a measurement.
{"formula": "HfTi3O8", "space_group": "P-1", "property": "point defect", "of": {"defect": "interstitial Ti"}, "method": {"name": "HSE06 supercell at one k-point, with the atoms held where r²SCAN left them after a search in PBEsol, and corrected for its size", "program": "VASP 6.6.1, with our DFT code for the band gap and the permittivities, and pydefect 0.10.1 for the correction", "known_error": "This sort of defect wasn't checked systematically, but donors' levels deeper than 0.1 eV were 0.3 eV from measured ones on average, and anion vacancies' 0.5 eV."}, "notes": ["Charges from +4 to +2 were calculated, in a supercell of 96 atoms whose images lie 10.3 Å apart. There, at one mean-value k-point, away from Γ, VASP relaxed six defect structures with PBEsol, and then, with r²SCAN, the best at each charge that the defect held. A relaxation stops, often at its first step in the second functional, once it is predicted to gain under 4 meV more in the first or 8 meV in the second, and that gain is counted. One that runs out of steps may have up to 50 meV left. The size correction (after Kumagai and Oba) uses a static permittivity of 20 to 37 by axis.", "VASP then ran HSE06 on three of the defect's structures and on the perfect cell, with the atoms held. Those are the states that were stable in r²SCAN or might become so, and the hybrid hasn't tested any other charge. The valence-band top is the perfect cell's highest level, moved by r²SCAN's step from its k-point to the true top, and the gap of 4.1 eV is HSE06's by our DFT code. These values leave out spin–orbit coupling, which hardly changes the ground state's gap.", "Where Ti has a partly filled d or f shell, its levels are less sure, since its structures and spins are r²SCAN's, and a hybrid too can misplace such a shell.", "Each charge's spin was chosen in PBEsol, at a k-point that splits degenerate levels, so a higher one may be the true one. Only its likeliest places were calculated, so a lower one may have been missed. Only the nearest neighbours are listed, so longer bonds may be left out.", "In such a compound of Ti, HSE06's gap may be too wide as well as too narrow, and the levels' depths err with it.", "The remaining notes are on the crystal's structure and ground state.", "The gap in r²SCAN is typically 20 to 30% too narrow, by our tests."], "caution": "Some of these results are doubtful; see the notes after them.", "structure": {"cell": {"a": 4.891, "b": 5.16, "c": 9.853, "alpha": 91.16, "beta": 90.99, "gamma": 99.23}, "sites": [["Hf", "2i", 0.2148, 0.2923, 0.228], ["Ti", "2i", 0.2172, 0.2761, 0.7245], ["Ti", "2i", 0.2349, 0.7904, 0.5234], ["Ti", "2i", 0.2372, 0.7901, 0.0265], ["O", "2i", 0.0377, 0.0412, 0.3764], ["O", "2i", 0.0461, 0.0427, 0.8702], ["O", "2i", 0.0598, 0.5562, 0.3781], ["O", "2i", 0.0687, 0.5327, 0.881], ["O", "2i", 0.4231, 0.6312, 0.6524], ["O", "2i", 0.4411, 0.1368, 0.5934], ["O", "2i", 0.4409, 0.6567, 0.1605], ["O", "2i", 0.4441, 0.1448, 0.0863]], "relaxed_in": "r²SCAN", "starting_structure": "an ordered model of a disordered alloy, made by putting other elements into a structure from the Materials Project or the Crystallography Open Database and relaxing it with the learned potential PET-OMat"}, "values": {"host_band_gap_eV": 4.06, "stable_charges": null, "transition_levels": [{"charges": "+4/+3", "above_valence_band_eV": 2.47, "below_conduction_band_eV": 1.59}, {"charges": "+3/+2", "above_valence_band_eV": 3.18, "below_conduction_band_eV": 0.88}, {"charges": "+2/+1", "above_valence_band_eV": null, "below_conduction_band_eV": null}, {"charges": "+1/0", "above_valence_band_eV": null, "below_conduction_band_eV": null}]}, "ground_state": {"method": "r²SCAN", "program": "our DFT code", "energy_above_hull_meV_per_atom": 50, "magnetic_order": "none"}, "notes_on_the_results": {"notes": ["As the Fermi level rises through the gap, the defect's charge seems to go from +4 to +3, then +2, then +1, then 0. (+4/+3) lies 2.47 eV above the valence-band top and 1.59 eV below the conduction-band bottom. (+3/+2) lies 3.18 eV above the valence-band top and 0.88 eV below the conduction-band bottom. (+2/+1) isn't settled: at a charge of +1, its electron might trap itself in so polar a crystal, and no distortion that would trap it was calculated. (+1/0) isn't settled: at a charge of +1, its electron might trap itself in so polar a crystal, and no distortion that would trap it was calculated. It isn't known whether the defect can turn negative.", "Counting from the valence-band top, the study from r²SCAN's energies, in the same gap, has (+4/+3) at 2.39 eV; (+3/+2) at 3.06 eV; (+2/+1) not settled; (+1/0) not settled. Not all of that study's levels are settled.", "At a charge of +4, it has 6 O at 1.88 to 2.23 Å, and one Ti atom has moved 0.7 Å away from it. At a charge of +3, with one unpaired electron and 90% of the atoms' spin on two Ti, it has 6 O at 1.91 to 2.17 Å. At a charge of +2, it has 7 O at 1.95 to 2.21 Å and 1 Ti at 2.35 Å."]}, "run_times": {"this_property": ["Our DFT code, r²SCAN single point (24 atoms, 40 k-points): 13 s on 4 vCPUs (AMD EPYC).", "Our DFT code, HSE06 single point with band energies (24 atoms, 50 k-points, bands at 5 k-points): 3.5 min on 16 vCPUs (AMD EPYC).", "Our DFT code, r²SCAN single point with band energies (24 atoms, 96 k-points, bands at 4 k-points): 9 s on 16 vCPUs (AMD EPYC).", "Our DFT code, r²SCAN DFPT Γ-point phonons, permittivity and Born charges with their ground state (24 atoms, 64 k-points, 64-point k-mesh for the density and further k-points of its own for the field's response): 1.7 min on 16 vCPUs (AMD EPYC).", "pydefect, finite-size charge corrections, 12 runs: 2 to 3 s each on 4 vCPUs, summing to 27 s.", "Its runs, timed or not, include those on the perfect crystal, and the semilocal search for the defect's structures."]}}